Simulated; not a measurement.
{"formula": "CaPtAs", "space_group": "P-6m2", "property": "electric field gradients and quadrupole couplings", "method": {"name": "r²SCAN", "program": "dft", "known_error": "In our tests on 74 crystals, 83 quadrupole couplings of various elements lay typically 10% from the measured ones, and within 25% four times in five, though small ones can be far off."}, "notes": ["The gradients are for atoms at rest. Vzz is the tensor's principal value of largest size. A coupling is the size of eQVzz/h, for the isotope's tabulated quadrupole moment Q (Stone, IAEA, INDC(NDS)-0833, 2021). A site's number counts its element's sites in the structure's order.", "Spin–orbit coupling is left out, which can move the gradients at and beside Pt. In our tests it moved some heavy elements' by next to nothing, and Bi's in Bi₂Se₃ by over half."], "caution": "Some of these results are doubtful; see the notes after them.", "values": {"sites": {"Ca1": {"Vzz_1e21_V_per_m2": -0.38, "asymmetry": 0.0, "isotope": "43Ca", "quadrupole_coupling_size_MHz": 0.371, "highest_NQR_line_MHz": 0.08}, "Ca2": {"Vzz_1e21_V_per_m2": -0.54, "asymmetry": 0.0, "isotope": "43Ca", "quadrupole_coupling_size_MHz": 0.531, "highest_NQR_line_MHz": 0.114}, "Pt1": {"Vzz_1e21_V_per_m2": null}, "Pt2": {"Vzz_1e21_V_per_m2": null}, "As1": {"Vzz_1e21_V_per_m2": -5.5, "asymmetry": 0.0, "Vzz_axis": "along c", "isotope": "75As", "quadrupole_coupling_size_MHz": 41.3, "highest_NQR_line_MHz": 20.7}, "As2": {"Vzz_1e21_V_per_m2": -3.15, "asymmetry": 0.0, "Vzz_axis": "along c", "isotope": "75As", "quadrupole_coupling_size_MHz": 23.7, "highest_NQR_line_MHz": 11.9}}}, "structure": {"cell": {"a": 4.216, "c": 12.493}, "sites": [["Ca", "1a", 0, 0, 0], ["Ca", "2g", 0, 0, 0.3331], ["Pt", "1d", "1/3", "2/3", 0.5], ["Pt", "2i", "2/3", "1/3", 0.1673], ["As", "1f", "2/3", "1/3", 0.5], ["As", "2h", "1/3", "2/3", 0.1632]], "relaxed_in": "r²SCAN", "starting_structure": "a calculated one from the Alexandria database"}, "ground_state": {"method": "r²SCAN", "program": "dft", "energy_above_hull_meV_per_atom": 19, "magnetic_order": "none"}, "notes_on_the_results": {"notes": ["In 10²¹ V/m², Vzz comes out as +22.5 (asymmetry 0.00) at Pt1 and +26.7 (asymmetry 0.00) at Pt2. That isn't given as a value, since it's what is left of large parts that cancel, on which our codes have disagreed.", "At As1, a coarser mesh of k-points changes the gradient by 15%.", "At As2, a coarser mesh of k-points changes the gradient by 6%.", "By Löwdin's projections, As1's p orbital along the axis of Vzz holds 1.41 electrons, and the two across it 1.25 each on average; As2's p orbital along the axis of Vzz holds 1.38 electrons, and the two across it 1.25 each on average. These counts move charge from anions to cations, so they compare only between sites with like neighbours, and to about 0.03 electron. In our tests an imbalance of under 0.2 electron followed the gradient poorly.", "At Ca1 and Ca2, a coarser mesh of k-points may change the gradient by up to a quarter, or by 0.04 × 10²¹ V/m² where it is small.", "The remaining notes are on the crystal's structure and ground state.", "The crystal lies 19 meV per atom above another structure of this formula, one from Alexandria in space group I4_1md."]}, "run_times": {"this_property": ["r²SCAN single point with electric field gradients (9 atoms, 2,527 k-points): 12 s on 16 vCPUs (AMD EPYC).", "r²SCAN single point with electric field gradients (9 atoms, 1,125 k-points): 73 s on 4 vCPUs (Intel Xeon).", "r²SCAN single point (9 atoms, 576 k-points): 75 s on 4 vCPUs (Intel Xeon).", "Together these used 13 vCPU-minutes."]}}